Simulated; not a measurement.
{"film": "amorphous InGaZnO₄ (cooled at 3 K/ps)", "defect": "two H in an oxygen vacancy", "series": "Pairs of H in oxygen vacancies in amorphous InGaZnO₄ (cooled at 3 K/ps), from site to site", "method": "Plane-wave PAW DFT in our DFT code, at the one k-point (¼, ¼, ¼) and at the film's own fixed lattice. r²SCAN found the structures, with the middle of a smooth cutoff at 330 eV in the searches and then at 540 eV. HSE06, DD-PBE0 and HISS are single points at those structures, at 510 eV. DD-PBE0 has 1/ε∞ = 0.275 of exact exchange, by the film's calculated ε∞, and HISS is a double range-separated hybrid. An even number of electrons was relaxed without spin, and then tested for a lower magnetic state in r²SCAN, but in the hybrids only at saddles with a narrow gap. \"HSE06, relaxed\" is no single point, but has each structure converged again in HSE06. At each charge DFT relaxed starting structures about the site, and for a full shell that stayed there a learned potential proposed more. The lowest form at the site was taken, which needn't be the lowest in the cell. Where hops were searched, it then settled, step by step, into any lower minimum that it reaches with its electrons kept, either over less than 0.2 eV or, if that minimum is no hop away, by a way no higher than its lowest hop. Values are for the settled form unless they say otherwise. At charge 0 only forms with both H on metals were searched, and others may lie lower. At +2, which was searched less widely, the pair is H₂, or one H on metal with a hydroxyl near it. A formation energy has the Fermi level at the conduction edge, counts O from ½O₂ and H from ½H₂ at rest, and has Kumagai and Oba's correction for a charge's images. A level (q/q′) is the Fermi level at which those charges tie. Levels are counted from the same method's conduction edge in the perfect cell, with its atoms at rest, so a negative one is in the gap and a positive one in the band. That edge is at Γ, from a 2×2×2 mesh. Electrons that spread over more than a quarter of the atoms are the band's, and give no value. Atoms' shares and charges, lengths and harmonic wavenumbers are r²SCAN's. A free energy adds the ideal gas and three modes for each atom that comes or goes, and no other change in the film's vibrations or edges. To see whether the glass itself had relaxed, each full shell's form was undone, with any missing O put back in the best of up to 25 holes. A form one hop away wasn't, and may include such a gain. It's the end of one of the lowest few hops, and others may end lower. In, Ga and Zn count as bonded to O within 2.65, 2.35 and 2.5 Å, and to H within 2.45, 2.2 and 2.25. A bond to O is broken or made if it passes that by 0.15 Å on both sides. Coordinates are in Å from the O, the vacant site, the H or the middle of two H.", "film's_making": "The film is modelled by 8 cubic, periodic and stoichiometric cells of 168 atoms, with no surface and no hydrogen of their own. A learned potential cooled each from a melt, at 3 K/ps from 1,900 to 700 K, at no pressure. r²SCAN relaxed the cells to zero pressure, though a cube keeps a shear stress of about 1 GPa, and aged them: it put a vacancy (neutral, and +2) or a proton at each O, or a hydride beside each metal atom, relaxed, undid that and relaxed again, and kept any form that was over 0.04 eV lower with no O–O or metal–metal bond. A wider search can still find lower ones. A sputtered or ALD film isn't made so, and its structure may differ.", "known_errors": "At 34 sites r²SCAN's search was repeated with twice the effort and another seed. Of their 60 forms, 49 kept their energy within 0.05 eV. Seven came out lower, by up to 0.4 eV (about 30% of r²SCAN's gap), and four higher, by up to 0.75. Forms in five compositions were relaxed again in cells eight times as large, in r²SCAN at the lower cutoff and with no new search. Some bare vacancies then gave their electrons to the band, and fell by 0.4 to 1.5 eV (30% of r²SCAN's gap or more), so the small cell can hold forms that a film wouldn't. They were all three neutral ones whose filled level lay within 0.3 eV of the conduction edge, three of 13 from there to 0.7, and seven of nine at +1 within 0.6, but none of 13 deeper forms. With electrons kept at the defect, 39 levels moved by 0.05 eV (root mean square; 4% of that gap), and 81 formation energies by 0.06, but 20 others, in which more than five atoms move over 0.5 Å, by 0.18 (15%). At the same structures, 16 r²SCAN levels differed in VASP by 0.04 eV, and 40 formation energies by 0.07 (root mean squares; 3 and 5% of the gap). From each method's conduction edge, 29 levels lay on average 0.57 eV higher in r²SCAN than in the RPA with G₀W₀'s edge, and 0.40 higher in HSE06 (19 and 14% of G₀W₀'s gap). DD-PBE0's and HISS's differed from the RPA's by 2 and 5% of it (root mean squares), though their gaps are 17% wider.", "lab_check": "We found no measured thermodynamic level or formation energy of this defect in an amorphous film, so those and their trends with composition are unchecked. HSE06's gap of amorphous InGaZnO₄ is 21% under measured ones, and DD-PBE0's and HISS's are 8 to 9% over.", "cell": {"atoms": "In24 Ga24 Zn24 O96", "side_Å": 12.95, "film's_density_g/cm³": 5.88}, "site": "cell 2, site 92 (In2Zn), an O that was chosen at random, apart from its cell's others", "that_O_in_the_perfect_film": {"its_metals_(and_how_many_O_each_has)": "Zn at 1.99 Å (4 O), In at 2.03 Å (4 O), In at 2.05 Å (6 O)", "Bader_charge_e": -1.27, "electron's_potential_energy_over_the_mean_at_O_eV": 0.47, "atoms_within_3.5_Å_xyz": "O 0.00 0.00 0.00; Zn -0.22 1.97 0.23; In 0.20 -0.74 -1.88; In -1.12 -0.53 1.63; O 0.11 1.66 2.16; O 1.20 1.09 -2.21; O -2.45 -1.74 0.43; Ga 2.47 1.50 -0.95; O -2.74 0.89 1.15; O 3.15 0.18 0.25; O 0.40 -1.04 3.00; O 1.97 -1.80 -1.78; O -1.73 2.71 -0.75; O 1.59 2.93 -0.07; Zn 1.48 0.58 2.95; Ga 3.00 -1.65 -0.29"}, "cell's_gap_eV": {"r²SCAN": 1.56, "HSE06": 2.73, "DD-PBE0": 3.67, "HISS": 3.66, "HSE06, relaxed": 2.78}, "calculated_static_permittivity_in_the_correction": 12.8, "charges": [{"charge": "+2", "starting_structures": "31", "hydrogen_is": "one H on metal and a hydroxyl", "hydrogen": [{"nearest_O_Å": 2.651, "its_metals": "In at 1.84 Å (3 O), In at 1.96 Å (5 O)", "other_H_Å": 3.414, "Bader_charge_e": -0.43}, {"nearest_O_Å": 0.974, "next_O_Å": 2.2, "between_those_O_Å": 2.83, "nearest_O's_metals": "In at 2.19 Å (5 O), In at 2.19 Å (6 O), In at 2.30 Å (5 O)", "other_H_Å": 3.414, "Bader_charge_e": 0.58}], "from_the_chosen_site_Å": 1.29, "film's_change": {"furthest_move": "Zn by 1.23 Å", "move_over_0.5_Å": "1 Zn, 1 In and 4 O", "bonds_broken": "1 In–O and 2 Zn–O", "bonds_made": "1 In–O and 2 Zn–O"}, "atoms_within_3.5_Å_xyz": "H 0.71 -0.82 1.32; H -0.71 0.82 -1.32; O 1.31 1.07 -0.49; In 0.60 -1.77 -0.25; Zn 0.46 2.07 1.19; O -0.51 -1.62 -1.91; O -1.00 1.30 -2.11; O -1.81 -1.64 1.52; In -0.52 -0.46 2.82; O -2.87 -0.22 -0.65; O -1.18 2.69 0.40; Ga -3.02 -0.28 1.15; O 2.61 -1.87 -0.59; O -2.13 0.91 2.30; Ga 3.00 1.39 0.21; In 1.12 2.18 -2.35; Zn -2.40 -1.98 -1.52; O 0.71 1.46 3.06", "H's_wavenumbers_cm⁻¹": [3620, 1503, 993, 916, 769, 503], "formation_energy_eV": {"r²SCAN": 2.41, "HSE06": 2.73, "DD-PBE0": 3.57, "HISS": 3.8, "HSE06, relaxed": 2.79}, "of_which_the_images'_correction_in_r²SCAN_eV": 0.45, "to_add_for_a_free_energy_eV": {"note": "Those two gases can't be in equilibrium together. In H₂, water sets a far lower potential for O, which wasn't calculated."}}, {"charge": "+1", "starting_structures": "2, of which 1 trapped their charge elsewhere in the film and 1 gave electrons to the conduction band", "no_form": "r²SCAN found none here, and the hybrids weren't tried."}, {"charge": "0", "starting_structures": "39", "hydrogen_is": "two H on metals", "hydrogen": [{"nearest_O_Å": 2.243, "its_metals": "Ga at 1.53 Å (3 O)", "other_H_Å": 2.984, "Bader_charge_e": -0.37}, {"nearest_O_Å": 2.715, "its_metals": "In at 1.81 Å (3 O), In at 1.92 Å (5 O)", "other_H_Å": 2.984, "Bader_charge_e": -0.43}], "from_the_chosen_site_Å": 1.3, "film's_change": {"furthest_move": "O by 1.48 Å", "move_over_0.5_Å": "6 O and 1 Zn", "bonds_broken": "1 Ga–O and 2 Zn–O", "bonds_made": "1 In–O, 1 Ga–O and 2 Zn–O"}, "atoms_within_3.5_Å_xyz": "H 1.30 0.74 0.03; H -1.30 -0.74 -0.02; Ga 0.94 1.60 -1.20; O -0.72 1.11 -1.93; In -1.15 -1.12 -1.79; O -1.16 1.53 1.73; O 0.83 -1.66 -1.87; Zn -1.53 2.17 -0.09; Zn 0.23 0.55 2.69; Ga 1.97 -1.98 -0.48; In -2.49 -0.50 1.46; O -0.88 -1.04 2.73; O 3.09 -0.60 0.00; O 0.21 3.17 -0.36; O 1.50 -2.90 1.00", "H's_wavenumbers_cm⁻¹": [2014, 1668, 766, 636, 542, 527], "formation_energy_eV": {"r²SCAN": 3.81, "HSE06": 3.71, "DD-PBE0": 3.71, "HISS": 3.89, "HSE06, relaxed": 3.69}, "a_lower_form_one_hop_away": {"hop": "from two H on metals to one H on metal and a hydroxyl", "barrier_in_r²SCAN_eV": 0.95, "formation_energy_eV": {"r²SCAN": 3.27, "HSE06": 3.08, "DD-PBE0": 3.08, "HISS": 3.3, "HSE06, relaxed": 3.08}}, "to_add_for_a_free_energy_eV": {"note": "Those two gases can't be in equilibrium together. In H₂, water sets a far lower potential for O, which wasn't calculated."}}], "level_(+2/0)_from_the_conduction_edge_eV": {"r²SCAN": 0.7, "HSE06": 0.49, "DD-PBE0": 0.07, "HISS": 0.05, "HSE06, relaxed": 0.45}, "that_level_with_the_lower_forms_one_hop_away_eV": {"r²SCAN": 0.43, "HSE06": 0.17, "DD-PBE0": -0.24, "HISS": -0.25, "HSE06, relaxed": 0.14}, "stable_charge_at_the_conduction_edge,_before_any_hop": {"r²SCAN": "+2", "HSE06": "+2", "DD-PBE0": "+2", "HISS": "+2", "HSE06, relaxed": "+2"}, "those_methods_agree_on_it": true, "formation_energy_of_this_site's_vacancy_with_no_H,_before_any_settling_elsewhere,_by_charge_eV": {"+2": {"r²SCAN": 3.29, "HSE06": 3.62, "DD-PBE0": 4.47, "HISS": 4.76, "HSE06, relaxed": 3.67}, "0": {"r²SCAN": 2.86, "HSE06": 2.74, "DD-PBE0": 2.82, "HISS": 3.3, "HSE06, relaxed": 2.74}}, "energy_of_filling_it_from_H₂,_for_each_H,_with_electrons_at_the_conduction_edge_eV": {"from charge 0 to 0": {"r²SCAN": 0.47, "HSE06": 0.49, "DD-PBE0": 0.45, "HISS": 0.3, "HSE06, relaxed": 0.47}, "from charge +2 to 0": {"r²SCAN": 0.26, "HSE06": 0.04, "DD-PBE0": -0.38, "HISS": -0.44, "HSE06, relaxed": 0.01}}, "notes": ["In DD-PBE0 and HISS, the other charge is the stable one after that hop."], "note_on_the_runs": "A run of rough relaxations has up to four, with the time of all and the steps of the longest.", "run_times": ["rough r²SCAN relaxations of a search, in our DFT code, 36 runs (168 to 169 atoms): 53 to 690 s each on 8 vCPUs (AMD EPYC).", "relaxations with a learned potential, and not DFT, 2 runs (169 atoms): 7 to 13 s each on one shared H100.", "r²SCAN relaxation and single point, in our DFT code, 4 runs (168 to 169 atoms): 199 to 285 s each on 8 vCPUs (AMD EPYC).", "single points in HSE06, DD-PBE0, HISS, with the search for lower states, in our DFT code, 3 runs (168 to 169 atoms): 37 to 49 s each on one H200.", "HSE06 relaxation and single point, in our DFT code, 2 runs (168 to 169 atoms): 25 to 27 s each on one H200.", "r²SCAN force constants by finite differences, in our DFT code, 3 runs (168 to 169 atoms): 221 to 837 s each on 8 vCPUs (AMD EPYC).", "HSE06 relaxation and single point, in our DFT code (169 atoms): 26 s on one H100.", "the molecule O₂ in each method, in our DFT code (2 atoms): 256 s on 8 vCPUs (AMD EPYC).", "the molecule H₂ in each method, in our DFT code (2 atoms): 149 s on 8 vCPUs (AMD EPYC).", "single points in r²SCAN, HSE06, DD-PBE0, HISS, with the search for lower states, in our DFT code (168 atoms): 119 s on one H200.", "single points in HSE06, with the search for lower states, in our DFT code (168 atoms): 41 s on one H200."]}